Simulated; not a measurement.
{"formula": "Ni3PdSi4", "space_group": "P2_1/m", "property": "electric field gradients and quadrupole couplings", "method": {"name": "r²SCAN", "program": "our DFT code", "known_error": "In our tests on 74 crystals, 83 quadrupole couplings of various elements lay typically 10% from the measured ones, and within 25% four times in five, though small ones can be far off."}, "notes": ["The gradients are for atoms at rest. Vzz is the tensor's principal value of largest size. A coupling is the size of eQVzz/h, for the isotope's tabulated quadrupole moment Q (Stone, IAEA, INDC(NDS)-0833, 2021). A site's number counts its element's sites in the structure's order.", "The gradient at Pd is what is left of large parts that cancel. In our repeats of gradients over 0.3 × 10²¹ V/m² that passed our other checks, our DFT code's and VASP's sizes differed by over a quarter at 3 of 36 sites of Pd and 12 of 55 of Pt."], "caution": "Some of these results are doubtful; see the notes after them.", "values": {"sites": {"Ni1": {"Vzz_1e21_V_per_m2": 1.12, "asymmetry": 0.59, "Vzz_axis": "along b", "isotope": "61Ni", "quadrupole_coupling_size_MHz": 4.39, "highest_NQR_line_MHz": 2.32}, "Ni2": {"Vzz_1e21_V_per_m2": -1.07, "asymmetry": 0.17, "Vzz_axis": "at 16° to its shortest bond (to Si)", "isotope": "61Ni", "quadrupole_coupling_size_MHz": 4.21, "highest_NQR_line_MHz": 2.11}, "Ni3": {"Vzz_1e21_V_per_m2": -2.73, "asymmetry": 0.13, "Vzz_axis": "at 50° to its shortest bond (to Si)", "isotope": "61Ni", "quadrupole_coupling_size_MHz": 10.7, "highest_NQR_line_MHz": 5.35}, "Pd": {"Vzz_1e21_V_per_m2": 3.94, "asymmetry": 0.3, "isotope": "105Pd", "quadrupole_coupling_size_MHz": 63.0, "highest_NQR_line_MHz": 18.6}, "Si1": {"Vzz_1e21_V_per_m2": -2.07, "asymmetry": 0.81}, "Si2": {"Vzz_1e21_V_per_m2": -2.32, "asymmetry": 0.61}, "Si3": {"Vzz_1e21_V_per_m2": -1.79, "asymmetry": 0.09}, "Si4": {"Vzz_1e21_V_per_m2": 2.77, "asymmetry": 0.54}}}, "structure": {"cell": {"a": 5.247, "b": 3.362, "c": 11.474, "beta": 90.28}, "sites": [["Ni", "2e", 0.0026, 0.25, 0.3509], ["Ni", "2e", 0.5063, 0.25, 0.4103], ["Ni", "2e", 0.5079, 0.25, 0.9006], ["Pd", "2e", 0.0063, 0.25, 0.8412], ["Si", "2e", 0.1786, 0.25, 0.5395], ["Si", "2e", 0.2023, 0.25, 0.0392], ["Si", "2e", 0.6615, 0.25, 0.2203], ["Si", "2e", 0.6766, 0.25, 0.6979]], "relaxed_in": "r²SCAN", "starting_structure": "an ordered model of a disordered alloy, made by putting other elements into a structure from the Materials Project or the Crystallography Open Database and relaxing it with the learned potential PET-OMat"}, "ground_state": {"method": "r²SCAN", "program": "our DFT code", "energy_above_hull_meV_per_atom": 32, "magnetic_order": "none"}, "notes_on_the_results": {"notes": ["At Ni1, a coarser mesh of k-points changes the gradient by 9%.", "At Ni2, a coarser mesh of k-points changes the gradient by 5%.", "By Löwdin's projections, Ni1's d orbitals hold 8.88 electrons, and dxy + dx²−y² − (dxz + dyz)/2 − dz² is −0.02, with z along the axis of Vzz; Ni2's d orbitals hold 8.87 electrons, and dxy + dx²−y² − (dxz + dyz)/2 − dz² is −0.01, with z along the axis of Vzz; Ni3's d orbitals hold 8.88 electrons, and dxy + dx²−y² − (dxz + dyz)/2 − dz² is −0.03, with z along the axis of Vzz. These counts move charge from anions to cations, so they compare only between sites with like neighbours, and to about 0.03 electron. A positive imbalance makes Vzz more positive, but uneven p orbitals, which aren't counted, often outweigh it.", "The gradient at Ni1, Ni2 and Ni3 is less sure than the known error says. In our repeats of gradients over 0.3 × 10²¹ V/m² that passed our other checks, our DFT code's and VASP's sizes differed by over a quarter at 17 of 48 sites of Ni and 12 of 44 of Ir, against 4% of all others.", "At Pd, Si1, Si2, Si3 and Si4, a coarser mesh of k-points may change the gradient by up to a quarter, or by 0.04 × 10²¹ V/m² where it is small.", "Where the asymmetry is near 1, Vzz's sign and axis say little."]}, "run_times": {"this_property": ["Our DFT code, r²SCAN single point with electric field gradients, 2 runs (16 atoms): 17 s (420 k-points) and 24 s (896 k-points) on 16 vCPUs (AMD EPYC).", "Our DFT code, r²SCAN single point (16 atoms, 420 k-points): 22 s on 16 vCPUs (AMD EPYC).", "Together these used 17 vCPU-minutes."]}}